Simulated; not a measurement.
{"formula": "Mn3F8", "space_group": "Cc", "property": "magnetic ground state among collinear orders", "method": {"name": "r²SCAN+U+rVV10 (U = 1.7 eV on Mn)", "program": "dft", "known_error": "On oxides and halides with a U in our tests, it told rightly whether a magnet has a net moment or is an antiferromagnet in 158 of 184, missed measured ordered moments by 0.3 μB on average, and gave an order to 10 of 11 that really have none. Its competing phases and elements may have used any of our builds. Put on one zero, their energies agreed within 0.13 meV per atom in nine of ten, but about one magnetic run in fifty ended in another state."}, "notes": ["The moments are spins alone, and a site's is that within a sphere whose radius is about 0.4 of its atom's shortest bond.", "A label such as Mn1 counts that element's sites, in the structure's order.", "In our tests on five chlorides and bromides, the gap in r²SCAN with a U was up to 1.5 eV too narrow. We have tested no fluoride, whose gap may be several eV too narrow."], "caution": "Some of these results are doubtful; see the notes after them.", "structure": {"cell": {"a": 6.592, "b": 10.834, "c": 8.061, "beta": 91.15}, "sites": [["Mn", "4a", -0.0022, 0.0845, -0.0075], ["Mn", "4a", 0, 0.4172, 0.5], ["Mn", "4a", 0.2506, 0.1679, 0.5139], ["F", "4a", 0.0275, 0.0547, 0.6244], ["F", "4a", 0.0441, 0.2405, 0.3965], ["F", "4a", 0.229, 0.1535, 0.0864], ["F", "4a", 0.2593, -0.0247, 0.8769], ["F", "4a", 0.2551, 0.318, 0.6377], ["F", "4a", 0.2643, 0.4836, 0.3987], ["F", "4a", 0.4611, 0.2711, 0.374], ["F", "4a", 0.4563, 0.09, 0.6315]], "relaxed_in": "r²SCAN+U+rVV10 (U = 1.7 eV on Mn)", "starting_structure": "a calculated one from the Materials Project"}, "values": {"magnetic_order": "ferromagnetic", "kind_of_order_is_decided_in_this_method": false, "net_moment_μB_per_formula_unit": 13.0, "magnetisation_T": 1.05, "site_moments_μB": {"Mn1": 3.3, "Mn2": 4.21, "Mn3": 3.27, "F1": 0.05, "F4": 0.06, "F5": 0.06, "F6": 0.03, "F7": 0.05}, "list_of_orders": [{"order": "parallel spins", "energy_meV_per_magnetic_atom": 0}, {"order": "spins opposed in none of the Mn1–Mn3 pairs at 3.15 Å, none of the Mn2–Mn3 pairs at 3.17 Å and all at 4.32 Å", "energy_meV_per_magnetic_atom": 0.3}, {"order": "spins opposed in none of the Mn1–Mn3 pairs at 3.15 Å, half of the Mn2–Mn3 pairs at 3.17 Å and none at 4.32 Å", "energy_meV_per_magnetic_atom": 3.1}, {"order": "spins opposed in all of the Mn1–Mn3 pairs at 3.15 Å, half of the Mn2–Mn3 pairs at 3.17 Å and all at 4.32 Å", "energy_meV_per_magnetic_atom": 4.3}]}, "ground_state": {"method": "r²SCAN+U+rVV10", "program": "dft", "energy_above_hull_meV_per_atom": 99}, "notes_on_the_results": {"notes": ["By their coarse meshes of k-points, the list's energies can be several meV off.", "The magnetic order is undecided, since the lowest states are too close to rank with confidence. One of them has opposed spins and no net moment, and the values are for another.", "This is the lowest state found from 35 collinear starts. The list's distances and energies, per Mn, are from rougher runs with fewer k-points, on the structure relaxed from parallel spins. With the full k-points, and relaxed only where that promised a gain, the best other state lies 0.3 meV per Mn higher. The list leaves out further states, from +3.1 up.", "The electrons with a U may settle in several states, and this is the lowest that a search found in this cell."]}}